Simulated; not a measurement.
{"formula": "K3BAs2", "space_group": "C2/c", "property": "point defect", "of": {"defect": "Se on As's site"}, "method": {"name": "r²SCAN+rVV10 supercell at one k-point, searched from several starting structures in PBEsol, corrected for its size, and set against HSE06's band edges", "program": "VASP 6.6.1, with our DFT code for the band edges and the permittivity, and pydefect 0.10.1 for the correction"}, "notes": ["Charges from +1 to −1 were calculated, in a supercell of 48 atoms whose images lie 10.5 Å apart. There, at one mean-value k-point, away from Γ, VASP relaxed ten defect structures with PBEsol, and then, with r²SCAN+rVV10, the best at each charge that the defect held. A relaxation stops, often at its first step in the second functional, once it is predicted to gain under 4 meV more in the first or 8 meV in the second, and that gain is counted. One that runs out of steps may have up to 50 meV left. The size correction (after Kumagai and Oba) uses a static permittivity of 6.6 to 11.4 by axis.", "Only the nearest neighbours are listed, so longer bonds may be left out.", "The remaining notes are on the crystal's structure and ground state.", "The gap in r²SCAN+rVV10 is typically 20 to 30% too narrow, by our tests."], "caution": "Some of these results are doubtful; see the notes after them.", "values": {"host_band_gap_eV": 2.1, "stable_charges": [1, 0], "further_charges_may_be_stable": true, "transition_levels": [{"charges": "+1/0", "above_valence_band_eV": null, "below_conduction_band_eV": null}], "formation_energy_with_fermi_level_at_valence_band_top_eV": {"+1": 0.85, "0": null, "-1": 4.28}, "formation_energy_with_fermi_level_in_mid_gap_eV": null, "growth_for_these_energies": {"favours_the_defect": "most", "chemical_potentials_from_elements_at_0_K_eV": {"Se": -2.99, "As": -0.76}, "in_equilibrium_with": ["solid B₆As from the Materials Project", "solid K₅As₄ from the Materials Project", "solid K₂Se from the Materials Project"]}, "unpaired_electrons": {"+1": 0, "0": 1}}, "structure": {"cell": {"a": 9.483, "b": 8.987, "c": 9.194, "beta": 111.88}, "sites": [["K", "4e", 0, 0.1475, 0.25], ["K", "8f", 0.2025, 0.4467, 0.982], ["B", "4e", 0, 0.7838, 0.25], ["As", "8f", 0.1324, 0.2214, 0.6424]], "relaxed_in": "r²SCAN+rVV10", "starting_structure": "a calculated one from the Materials Project"}, "ground_state": {"method": "r²SCAN+rVV10", "program": "our DFT code", "energy_above_hull_meV_per_atom": 0, "magnetic_order": "none"}, "notes_on_the_results": {"notes": ["Aligned by the mean electrostatic potential, HSE06's valence-band top lies 0.16 eV below r²SCAN+rVV10's, and its conduction-band bottom 0.14 eV above r²SCAN+rVV10's, whose gap is 1.81 eV with the supercell's settings. Unless it is said below, a deep level stays put while those edges move, so its depth changes by that edge's shift.", "It isn't known whether the defect can turn negative.", "At a charge of +1, it has 1 B at 1.86 Å, where As had 1 B at 1.87 Å. At a charge of 0 the defect has the localised electron. 34% of its orbital is on one B, with 20% on one As, 16% on one Se and 7% on one K nearby. The B's bond to As, of 1.82 Å, lengthens by 0.08 Å, and its bond to Se, of 1.86 Å, lengthens by 0.09 Å. The angle between those two bonds closes from 177° to 145°.", "At a charge of −1 it or the atoms near it can rearrange, but the best such structure that was found misses being stable by 0.41 eV where it comes nearest: it has 1 B at 2.05 Å, where As had 1 B at 1.87 Å, and lies 0.4 Å off the site.", "The following capture's numbers are only for information, and aren't settled, since the energy of one of its two charges isn't. At a charge of 0 the defect can capture a hole from the valence-band top, which frees 0.91 eV. The atoms then move, by 3.9 amu^½ Å in mass-weighted distance, and give 0.92 eV to phonons, which is more than that, so it gives off no light. Of that relaxation, 0.18 eV is the correction for the cell's size, mostly for the ions' polarisation beyond it. The motion and its forces are only those within the cell. By the forces that set off that motion, the phonons' mean energy is 43 meV, and so the Huang–Rhys factor is 21. The two states' parabolas cross 0.00 eV up, which is the classical barrier to capture without light. Any error in HSE06's gap passes into these energies.", "At a charge of 0 the electron is loosely trapped. In our tests such ones came out up to 1.1 eV deeper than in HSE06, so that charge's energy and levels aren't settled.", "These numbers aren't settled, and are only for information. With the Fermi level at the valence-band top, the formation energy came out at 1.76 eV at a charge of 0. A localised carrier's energy is from an orbital of the distorted cell without it, and moves with its band edge from r²SCAN to HSE06. Counted from the valence-band top, the runs put the level (+1/0) at 0.91 eV. In mid-gap the formation energy came out at 1.76 eV."], "on_the_method": {"known_error": "Twenty donors' levels were 0.15 eV from measured ones on average, but the seven deeper than 0.1 eV were 0.4 off and the worst 1.4; formation energies were 0.5 eV off for Schottky and Frenkel pairs, nearly all in halides, and a like calculation of neutral oxygen vacancies was 0.8 eV off."}}, "run_times": {"this_property": ["Our DFT code, r²SCAN single point, 2 runs (12 atoms): 8 s (32 k-points) and 21 s (128 k-points) on 4 vCPUs (AMD EPYC).", "Our DFT code, r²SCAN single point with band energies (12 atoms, 32 k-points, bands at 72 k-points): 10 s on 16 vCPUs (AMD EPYC).", "Our DFT code, r²SCAN single point with band energies, 2 runs (12 atoms, 32 k-points): 11 s (bands at 15 k-points) and 15 s (bands at 21 k-points) on 4 vCPUs (AMD EPYC).", "Our DFT code, HSE06 single point with band energies (12 atoms, 45 k-points, bands at 4 k-points): 2.8 min on 16 vCPUs (AMD EPYC).", "Our DFT code, r²SCAN single point with band energies (12 atoms, 75 k-points, bands at 4 k-points): 11 s on 4 vCPUs (AMD EPYC).", "Our DFT code, r²SCAN DFPT Γ-point phonons, permittivity and Born charges with their ground state (12 atoms, 45 k-points, further k-points of its own for the field's response): 36 s on 16 vCPUs (AMD EPYC).", "pydefect, finite-size charge corrections, 12 runs: 2 to 3 s each on 4 vCPUs, summing to 26 s.", "Its runs, timed or not, include those on the perfect crystal, and any on an element, but not those behind its hull of competing phases."]}}